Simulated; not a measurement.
{"formula": "Mg6In5Sn", "space_group": "Immm", "property": "relaxed structure and formation energy", "method": {"name": "r²SCAN", "program": "dft", "known_error": "On alloys and other crystals with few anions or none in our tests, it missed measured formation enthalpies by 0.05 eV per atom and volumes by 1.5% on average. Its competing phases and elements may have used any of our builds. Put on one zero, their energies agreed within 0.13 meV per atom in nine of ten, but about one magnetic run in fifty ended in another state."}, "notes": ["A learned potential took the relaxation's first steps, and DFT finished it. No distortion of lower symmetry was looked for, except any that an order of spins or orbitals brings, so the crystal may be unstable against one.", "The values with spin–orbit coupling rest on a further run, with no atom moved. All the others leave it out.", "The hull is built from a list of measured and predicted phases of these elements, in the same method. Most of those were relaxed by a learned potential and then loosely by DFT, which in a few left the potential's cell as it was.", "The states at the Fermi level are averaged over about 0.1 eV.", "A label such as Mg1 counts that element's sites, in the structure's order.", "The formation energy is relative to hcp Mg, tetragonal In and grey Sn.", "Our list of phases has no other structure of this formula, so none was compared.", "r²SCAN puts grey tin, the reference for Sn, about 0.1 eV per atom too far below white tin, the metal (against the real difference in Mehl et al., arXiv:2010.07168). So a metal's formation energy can be about 0.1 eV too high for each Sn atom, as our fit to measured intermetallics also finds, with a wide scatter. That changes its energy above the hull only where elemental Sn is a competing phase."], "values": {"formation_energy_eV_per_atom": -0.129, "energy_above_hull_meV_per_atom": 31, "cohesive_energy_eV_per_atom": 2.26, "band_gap_eV": 0.0, "states_at_fermi_level_per_eV_per_atom": 0.37, "unenhanced_sommerfeld_coefficient_mJ_per_K2_per_mol_of_atoms": 0.86, "density_g_per_cm3": 5.09, "volume_Å3_per_atom": 22.82, "magnetic_order": "none", "formation_energy_with_spin_orbit_eV_per_atom": -0.131, "band_gap_with_spin_orbit_eV": 0.0, "states_at_fermi_level_with_spin_orbit_per_eV_per_atom": 0.36, "dimensions_of_bonding": 3, "is_polar": false, "nearest_neighbours_Å": {"Mg–In": 3.13, "Mg–Sn": 3.15}, "neighbours": {"Mg1": "6 In (2 at 3.15, 2 at 3.17 and 2 at 3.19 Å), 2 Sn at 3.16 Å and 4 Mg at 3.23 Å [cuboctahedron]", "Mg2": "7 In (1 at 3.13, 3 at 3.16 and 3 at 3.17 Å), 1 Sn at 3.15 Å and 4 Mg (2 at 3.23 and 2 at 3.24 Å) [cuboctahedron]", "In1": "8 Mg (4 at 3.16 and 4 at 3.17 Å) and 4 In at 3.22 Å [cuboctahedron]", "In2": "8 Mg (2 at 3.15 and 6 at 3.17 Å) and 4 In (2 at 3.21 and 2 at 3.22 Å) [cuboctahedron]", "In3": "8 Mg (2 at 3.13, 4 at 3.16 and 2 at 3.19 Å), 2 In at 3.21 Å and 2 Sn at 3.27 Å [cuboctahedron]", "Sn": "8 Mg (4 at 3.15 and 4 at 3.16 Å) and 4 In at 3.27 Å [cuboctahedron]"}, "lowest_mixture_of_other_formulas": [{"formula": "Mg3In4", "space_group": "Cmmm", "share_of_atoms": 0.583, "formation_energy_eV_per_atom": -0.123, "structure_is_by_analogy": true}, {"formula": "Mg2Sn", "space_group": "Fm-3m", "share_of_atoms": 0.25, "formation_energy_eV_per_atom": -0.26, "structure_is_from": "the Materials Project"}, {"formula": "MgIn", "space_group": "P4/mmm", "share_of_atoms": 0.167, "formation_energy_eV_per_atom": -0.136, "structure_is_from": "the Materials Project"}], "energy_above_that_mixture_meV_per_atom": 31}, "structure": {"cell": {"a": 4.574, "b": 8.734, "c": 13.709}, "sites": [["Mg", "4g", 0, 0.2511, 0], ["Mg", "8l", 0, 0.2492, 0.3336], ["In", "2b", 0, 0.5, 0.5], ["In", "4i", 0, 0, 0.165], ["In", "4j", 0.5, 0, 0.3296], ["Sn", "2c", 0.5, 0.5, 0]], "relaxed_in": "r²SCAN", "before_relaxation": {"source": "a calculated one from the Alexandria database", "space_group": "Immm", "cell": {"a": 4.634, "b": 8.766, "c": 13.889}, "sites": [["Mg", "4g", 0, 0.2518, 0], ["Mg", "8l", 0, 0.2488, 0.3339], ["In", "2b", 0, 0.5, 0.5], ["In", "4i", 0, 0, 0.1639], ["In", "4j", 0.5, 0, 0.33], ["Sn", "2c", 0.5, 0.5, 0]]}}, "notes_on_the_results": {"notes": ["The relaxed crystal is itself among the listed phases, one from Alexandria.", "No moments survive from a start with parallel spins."]}, "run_times": {"relaxation_and_ground_state": ["The learned potential PET-MAD, first guess at the structure, which DFT may not use (12 atoms): 11 s on 4 vCPUs (AMD EPYC).", "r²SCAN single point, 3 runs (12 atoms): from 12 s (135 k-points, light settings) to 19 s (135 k-points, spin-polarised, light settings) on 4 vCPUs (AMD EPYC), summing to 49 s.", "r²SCAN single point (12 atoms, 324 k-points): 10 s on 16 vCPUs (AMD EPYC).", "r²SCAN relaxation, 2 runs (12 atoms): 14 s (324 k-points, 4 steps) and 16 s (135 k-points, 6 steps) on 16 vCPUs (AMD EPYC).", "r²SCAN single point with band energies (12 atoms, 189 k-points, bands at 135 k-points): 14 s on 16 vCPUs (AMD EPYC).", "r²SCAN single point with density of states (12 atoms, 128 k-points, 1,024-point k-mesh for the density of states): 17 s on 16 vCPUs (AMD EPYC).", "r²SCAN+SOC single point with density of states (12 atoms, 128 k-points, 1,024-point k-mesh for the density of states): 39 s on 16 vCPUs (AMD EPYC).", "Together these used 33 vCPU-minutes."]}}